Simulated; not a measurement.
{"formula": "CsKPbF6", "space_group": "P312", "property": "orbital make-up of the electronic states", "method": {"name": "r²SCAN, with Löwdin's projections of the states", "program": "our DFT code", "known_error": "In our tests on 61 crystals, our DFT code and VASP agreed within 0.05 eV on a centre and 1 point on a share nine times in ten, but another choice of orbitals often changes a share by 10 to 60% of itself, and typically moves a centre by 0.1 eV, or by 0.3 for an early metal's d and 0.7 for a metal's p."}, "notes": ["Our DFT code projects the states on free atoms' orbitals, made orthogonal by Löwdin's method, and our own script averages over energy, so counts and shares are approximate.", "A shell's centre is the mean energy of the middle 80% of its filled states, over all its element's atoms, and its marks are the means around their 10% and 90% points. Its count includes its share of the bonds, so a formally empty shell has one too.", "What a shell has below the lowest energy that is counted, as in the 2s bands of N, O and F, is left out, so its count can be short.", "Energies are from the valence-band top, and states are counted down to −12 eV, or −17 for Cs 5p, K 3p and Pb 6s. A shell may have gaps between its marks, so its centre is a mean and needn't be a level. Weight in a distant band can pull a mark far out, and the centre too.", "The shares of the highest filled and the lowest empty state are means over any states that are degenerate with them. Those within 0.3 eV can differ, since a flatter band nearby can outweigh that state.", "The rest of the states lies in shells that aren't named, such as most elements' outer s, or in no orbital, as between the atoms. Most metals' empty p shells aren't projected on, so their neighbours' counts and shares take in part of that weight.", "The empty d shell of Cs isn't projected on, so the other atoms' shares take in part of that weight.", "These states are calculated without spin–orbit coupling, which would split Cs 5p and Pb 6p.", "The remaining notes are on the crystal's structure and ground state.", "The gap of a halide in r²SCAN is typically 25 to 35% too narrow, by our tests."], "structure": {"cell": {"a": 6.496, "c": 5.844}, "sites": [["Cs", "1a", 0, 0, 0], ["K", "1d", "1/3", "2/3", 0.5], ["Pb", "1f", "2/3", "1/3", 0.5], ["F", "6l", 0.4058, 0.0627, 0.6984]], "relaxed_in": "r²SCAN", "starting_structure": "a calculated one from the Alexandria database"}, "values": {"filled_shells": {"Cs 5p": {"electrons_per_atom": 6.0, "centre_eV": -3.77, "lower_mark_eV": -3.8, "upper_mark_eV": -2.8}, "K 3p": {"electrons_per_atom": 6.0, "centre_eV": -8.92, "lower_mark_eV": -9.0, "upper_mark_eV": -8.9}, "Pb 6s": {"electrons_per_atom": 0.8, "centre_eV": -5.37, "lower_mark_eV": -5.4, "upper_mark_eV": -5.1}, "Pb 6p": {"electrons_per_atom": 0.7, "centre_eV": -2.07, "lower_mark_eV": -2.3, "upper_mark_eV": -1.5}, "F 2p": {"electrons_per_atom": 5.6, "centre_eV": -0.69, "lower_mark_eV": -2.5, "upper_mark_eV": -0.1}}, "shares_within_0.3_eV_of_the_valence_band_top_percent": {"F 2p": 96, "the rest": 4}, "shares_within_0.3_eV_of_the_conduction_band_bottom_percent": {"Pb 6s": 42, "F 2p": 40, "the rest": 18}, "shares_of_the_highest_filled_state_percent": {"F 2p": 93, "the rest": 7}, "shares_of_the_lowest_empty_state_percent": {"F 2p": 36, "Pb 6s": 35, "the rest": 29}}, "ground_state": {"method": "r²SCAN", "program": "our DFT code", "energy_above_hull_meV_per_atom": 34, "magnetic_order": "none"}, "notes_on_the_results": {"notes": ["The highest energy at which Cs 5p holds most of the states is −3.56 eV, and the next band begins 1.30 eV above that. The highest energy at which K 3p holds most of the states is −8.86 eV, and the next band begins 3.40 eV above that."]}, "run_times": {"this_property": ["Our DFT code, r²SCAN single point with density of states (9 atoms, 5×5×5 k-mesh, 10×10×10 k-mesh for the density of states): 10 s on 16 vCPUs (AMD EPYC)."]}}